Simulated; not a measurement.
{"formula": "Tl2CdFeCl6", "space_group": "P4mm", "property": "band gap", "method": {"name": "HSE06, without phonons or spin–orbit coupling, but for the values that name the coupling", "program": "dft", "known_error": "In our tests on 44 magnetic insulators of 3d metals, HSE06 missed the measured gap, mostly an edge of absorption, by 0.7 eV on average, and was usually too wide."}, "notes": ["Whether the gap is direct is judged in the zone of the magnetic cell, which is twice as large as the crystal's primitive cell and folds its bands.", "Excitations within a partly filled d shell can absorb light far below this gap.", "That is with the moments along c, and is only an estimate, since a magnet's band edges may be other states in the two methods.", "The remaining notes are on the crystal's structure and ground state.", "r²SCAN+U+rVV10 can choose the wrong magnetic order, or give one to a crystal that really has none."], "caution": "Some of these results are doubtful; see the notes after them.", "values": {"band_gap_eV": 3.0, "gap_type": "direct", "least_direct_gap_eV": 3.0, "band_gap_with_spin_orbit_eV": 3.0, "sizes_of_the_largest_moments_within_atomic_spheres_μB": {"Fe": 3.59}}, "structure": {"cell": {"a": 7.129, "c": 5.015}, "sites": [["Tl", "2c", 0.5, 0, 0], ["Cd", "1a", 0, 0, 0.4861], ["Fe", "1b", 0.5, 0.5, 0.4874], ["Cl", "1a", 0, 0, 0.9852], ["Cl", "1b", 0.5, 0.5, 0.9839], ["Cl", "4d", 0.2573, 0.2573, 0.4813]], "relaxed_in": "r²SCAN+U+rVV10 (U = 2.5 eV on Fe)", "starting_structure": "a calculated one from the Alexandria database"}, "ground_state": {"method": "r²SCAN+U+rVV10", "program": "dft", "energy_above_hull_meV_per_atom": 46, "band_gap_eV": 2.58, "band_gap_with_spin_orbit_eV": 2.58, "magnetic_order": "antiferromagnetic"}, "notes_on_the_results": {"notes": ["Those differ slightly, which adds to the error of any difference between the runs, and can by itself fail a check.", "HSE06's state is the lower of two that were found with the d or f orbitals filled differently, by 50 meV per atom.", "Spin–orbit coupling doesn't change the gap in r²SCAN+U+rVV10 on this structure, and so is taken not to change HSE06's.", "The remaining notes are on the crystal's structure and ground state.", "The crystal's relaxation moved far from the starting structure."]}, "run_times": {"this_property": ["HSE06 single point with band energies (20 atoms, 16 k-points, bands at 2 k-points, spin-polarised): 4.3 min on 16 vCPUs (Intel Xeon).", "PBEsol+U single point, 2 runs (20 atoms, 4 k-points, spin-polarised): 15 to 18 s each on 4 vCPUs (Intel Xeon).", "PBEsol+U search for the lowest filling of the orbitals (20 atoms, 4 k-points, spin-polarised, light settings): 3.7 min on 4 vCPUs (Intel Xeon).", "HSE06 single point with band energies (20 atoms, 16 k-points, bands at 2 k-points, spin-polarised): 86 s on 32 vCPUs (Intel Xeon).", "Together these used 2.2 vCPU-hours."]}}